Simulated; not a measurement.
{"formula": "Mn7ZnN2", "space_group": "P4/mmm", "property": "optical response and colour of a metal", "method": {"name": "r²SCAN", "program": "dft", "known_error": "In our tests on 21 metals, its reflectance near 633 nm missed the measured one by 4 percentage points in the median, but by 19 to 28 in copper, TiN and AuAl₂, and in an earlier test by 38 in VN."}, "notes": ["The spectrum is that of independent particles, without local fields or spin–orbit coupling. The free electrons' damping isn't calculated, but taken as 0.1 eV. The transitions between bands are smeared by 0.1 eV, and their lifetimes, which would smooth peaks and dips, are left out.", "A reflectance is a flat surface's at normal incidence, and the colour is that of its mirror reflection in daylight. They and ε are means over polarisations. The film is free-standing and has that mean ε, and the sunlight is AM1.5G. The sphere is far smaller than the wavelength, and a value for a range is a mean over photon energy.", "These are the figures of the magnetic order that is given, and can change much with that order. The plasma energy and colour can be far off if the moments are false.", "The lowest plasmon is taken as the first energy at which ε₁ rises through zero with an ε₂ under 2, or under 5 if that zero is sharp. The strongest peak of energy loss can lie far higher. Over 8 eV ε₁ often grazes zero, so the plasmon can be many eV wide, and another zero could have counted. Its energy hasn't been tested against measurement.", "The remaining notes are on the crystal's structure and ground state.", "r²SCAN can give a metal moments that are too large, or that the real one lacks, and can choose the wrong order.", "r²SCAN's large moments on Mn made several metals' volumes over 5% too large in our tests."], "structure": {"cell": {"a": 3.967, "c": 7.715}, "sites": [["Mn", "1a", 0, 0, 0], ["Mn", "1b", 0, 0, 0.5], ["Mn", "1c", 0.5, 0.5, 0], ["Mn", "4i", 0, 0.5, 0.2371], ["Zn", "1d", 0.5, 0.5, 0.5], ["N", "2g", 0, 0, 0.2471]], "relaxed_in": "r²SCAN", "starting_structure": "a calculated one, made by putting other elements into a structure from the Materials Project or the Crystallography Open Database and relaxing it with the learned potential PET-OMat"}, "values": {"unscreened_plasma_energy_of_free_electrons_eV": 2.41, "least_unscreened_plasma_energy_over_polarisations_eV": 1.65, "polarisation_of_plasmon_and_onset": "across c", "lowest_plasmon_eV": 13.1, "interband_onset_eV": null, "reflectance_percent": {"450 nm": 47, "550 nm": 49, "633 nm": 50, "650 nm": 51}, "permittivity_at_633_nm": {"ε1": 5.3, "ε2": 20}, "interband_ε2": {"0.5 eV": 36, "0.75 eV": 26, "1 eV": 21, "1.25 eV": 20, "1.5 eV": 20, "2 eV": 19, "3 eV": 13, "5 eV": 9.2}, "colour_CIELAB": {"L*": 75, "a*": 0, "b*": 2, "C*": 2}, "sunlight_absorbed_by_an_opaque_piece_percent": 50, "daylight_through_a_10_nm_film_percent": 25, "width_of_hyperbolic_range_eV": 0.0, "absorption_of_a_small_sphere_in_water_um2_per_um3": {"400 to 700 nm": 14, "700 to 1350 nm": 4.8}, "mean_interband_ε2_from_800_to_2500_nm": 23}, "ground_state": {"method": "r²SCAN", "program": "dft", "energy_above_hull_meV_per_atom": 0, "magnetic_order": "ferrimagnetic"}, "notes_on_the_results": {"notes": ["The free electrons' plasma energy is 2.41 eV (2.7 across c and 1.6 along c). The plasmon is given for light polarised across c, where the crystal conducts best. That polarisation's ε₁ first rises through zero at 0.65 eV, but with an ε₂ of 29 that is too damped to count as a plasmon. The lowest zero that is sharp, or has little loss, is the plasmon at 13.10 eV.", "For light polarised across c, the ε₂ of the transitions between bands is already over 1 at 0.3 eV, the lowest energy that is looked at, so no onset is given. A clear window, in which it stays under 1 just above the plasmon, is looked for only where the plasmon lies under 5 eV.", "At 633 nm, depending on the polarisation, it reflects 51% across c and 48% along c, a contrast of 3 points.", "The absorption of a small sphere of it in water has no strong, clear peak between 0.5 and 5 eV, but rises to 51 μm² per μm³ by 5 eV. The sphere's plasmon needs ε₁ near −3.5 and a small ε₂.", "From 4.36 eV to 5.11 eV, ε₁ is negative for one polarisation and positive for another, and that is the widest of several such stretches. But to count as hyperbolic it has to be larger in size than ε₂ in both, and no such range is 0.05 eV wide. Within that stretch it comes nearest at 4.88 eV, where ε is −0.71 + 8.9i across c and 1.9 + 9.4i along c."]}, "run_times": {"this_property": ["r²SCAN single point with independent-particle optics (10 atoms, 810 k-points, 75 empty bands, k·p interpolation between the k-points, spin-polarised): 29 min on 16 vCPUs (AMD EPYC)."]}}